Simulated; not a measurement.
{"formula": "C19H13BrO", "space_group": "P-1", "property": "spin–orbit splittings at the band edges", "method": {"name": "r²SCAN with spin–orbit coupling", "program": "dft", "known_error": "In our tests on 11 semiconductors with no atom heavier than tellurium, r²SCAN's split-off energies were typically 5% under the measured ones (in Carrier and Wei, arXiv:cond-mat/0403409), while its gaps are usually too narrow, and its spin splittings have had only one test against measurement (Sakano et al., arXiv:1205.3005)."}, "notes": ["The bands, and so the gap, were made self-consistent with spin–orbit coupling, with no atom moved.", "The crystal has an inversion, which with time reversal keeps every level twofold, so no band's spins are split.", "Coordinates of k are in the reciprocal axes of the conventional cell.", "The remaining notes are on the crystal's structure and ground state.", "In a crystal of molecules, the gap in r²SCAN+rVV10 was typically 35 to 45% narrower than by G₀W₀ in our tests."], "structure": {"cell": {"a": 5.783, "b": 7.151, "c": 16.662, "alpha": 87.58, "beta": 85.24, "gamma": 89.51}, "sites": [["C", "2i", 0.024, 0.2259, 0.4923], ["C", "2i", 0.0431, 0.6836, 0.2853], ["C", "2i", 0.0595, 0.4162, 0.8688], ["C", "2i", 0.0801, 0.2853, 0.5728], ["C", "2i", 0.0865, 0.7364, 0.3631], ["C", "2i", 0.154, 0.6696, 0.1421], ["C", "2i", 0.1744, 0.2022, 0.3521], ["C", "2i", 0.1745, 0.4005, 0.7262], ["C", "2i", 0.2048, 0.717, 0.2177], ["C", "2i", 0.2175, 0.2017, 0.4301], ["C", "2i", 0.2201, 0.4506, 0.8045], ["C", "2i", 0.2716, 0.2053, 0.2062], ["C", "2i", 0.2968, 0.3656, 0.5851], ["C", "2i", 0.292, 0.9462, 0.7752], ["C", "2i", 0.34, 0.4256, 0.6594], ["C", "2i", 0.3407, 0.1677, 0.284], ["C", "2i", 0.3604, 0.9098, 0.8527], ["C", "2i", 0.4208, 0.1662, 0.1397], ["C", "2i", 0.4373, 0.908, 0.7075], ["H", "2i", -0.0031, 0.2312, 0.338], ["H", "2i", 0.0952, 0.4581, 0.9282], ["H", "2i", 0.1022, 0.2658, 0.1986], ["H", "2i", 0.1225, 0.0072, 0.7685], ["H", "2i", 0.2517, 0.7979, 0.3732], ["H", "2i", 0.2786, 0.6964, 0.0907], ["H", "2i", 0.2455, 0.94, 0.9053], ["H", "2i", 0.3689, 0.7822, 0.2266], ["H", "2i", 0.3845, 0.5156, 0.8129], ["H", "2i", 0.3917, 0.1822, 0.4488], ["H", "2i", 0.3796, 0.9385, 0.648], ["H", "2i", 0.4299, 0.3806, 0.5356], ["H", "2i", 0.5045, 0.4902, 0.6681], ["O", "2i", 0.178, 0.8041, 0.5214], ["Br", "2i", 0.3199, 0.2191, 0.0353]], "relaxed_in": "r²SCAN+rVV10", "starting_structure": "a measured one from the Crystallography Open Database"}, "values": {"r²SCAN_gap_without_the_coupling_eV": 2.35, "r²SCAN_gap_with_the_coupling_eV": 2.35, "valence_top_at": "near k = (0.42, 0, −0.25)", "conduction_bottom_at": "zone-boundary point k = (0.5, 0.5, 0)", "valence_spin_splitting_meV": 0, "valence_spin_splitting_coefficient_α_eV_Å": 0, "conduction_spin_splitting_meV": 0, "conduction_spin_splitting_coefficient_α_eV_Å": 0}, "ground_state": {"method": "r²SCAN+rVV10", "program": "dft", "energy_above_hull_meV_per_atom": 197, "magnetic_order": "none"}, "notes_on_the_results": {"notes": ["Without the coupling, neither edge is a threefold level that lies clear of the other bands, so no split-off energy is given."]}, "run_times": {"this_property": ["r²SCAN single point, 2 runs (68 atoms): 24 s (16 k-points) and 29 s (64 k-points) on 16 vCPUs (Intel Xeon).", "r²SCAN single point with band energies, 2 runs (68 atoms, 16 k-points): 28 s (bands at 59 k-points) and 62 s (bands at 60 k-points) on 16 vCPUs (Intel Xeon).", "r²SCAN+SOC single point with band energies (68 atoms, 16 k-points, with a search for the band edges over many further k-points): 80 s on 16 vCPUs (Intel Xeon).", "Together these used 59 vCPU-minutes."]}}